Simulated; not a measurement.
{"formula": "Sc2IrPtAl4", "space_group": "Amm2", "property": "electric field gradients and quadrupole couplings", "method": {"name": "r²SCAN", "program": "dft", "known_error": "These runs use's own PAW data, which differ from the ground state's."}, "notes": ["The gradients are for atoms at rest. Vzz is the tensor's principal value of largest size. A coupling is the size of eQVzz/h, for the isotope's tabulated quadrupole moment Q (Stone, IAEA, INDC(NDS)-0833, 2021). A site's number counts its element's sites in the structure's order.", "Spin–orbit coupling is left out, which can move the gradients at and beside Ir and Pt. In our tests it moved some heavy elements' by next to nothing, and Bi's in Bi₂Se₃ by over half.", "We haven't compared a gradient at Pt with measurement, so the known error doesn't cover it."], "caution": "Some of these results are doubtful; see the notes after them.", "values": {"sites": {"Sc1": {"Vzz_1e21_V_per_m2": -5.67, "asymmetry": 0.72, "isotope": "45Sc", "quadrupole_coupling_size_MHz": 30.1, "highest_NQR_line_MHz": 6.1}, "Sc2": {"Vzz_1e21_V_per_m2": -4.39, "asymmetry": 0.78, "isotope": "45Sc", "quadrupole_coupling_size_MHz": 23.3, "highest_NQR_line_MHz": 4.68}, "Ir": {"Vzz_1e21_V_per_m2": -5.73, "asymmetry": 0.83, "Vzz_axis": "along b", "isotope": "191Ir", "quadrupole_coupling_size_MHz": 113, "highest_NQR_line_MHz": 62.8}, "Pt": {"Vzz_1e21_V_per_m2": 11.7, "asymmetry": 0.53}, "Al1": {"Vzz_1e21_V_per_m2": 2.09, "asymmetry": 0.19, "isotope": "27Al", "quadrupole_coupling_size_MHz": 7.41, "highest_NQR_line_MHz": 2.21}, "Al2": {"Vzz_1e21_V_per_m2": 1.73, "asymmetry": 0.7, "isotope": "27Al", "quadrupole_coupling_size_MHz": 6.13, "highest_NQR_line_MHz": 1.71}}}, "structure": {"cell": {"a": 6.916, "b": 4.138, "c": 9.657}, "sites": [["Sc", "2a", 0, 0, 0], ["Sc", "2b", 0.5, 0, 0.1429], ["Ir", "2a", 0, 0, 0.2812], ["Pt", "2b", 0.5, 0, 0.8606], ["Al", "4c", 0.1966, 0, 0.715], ["Al", "4c", 0.3002, 0, 0.4273]], "relaxed_in": "r²SCAN", "starting_structure": "a calculated one from the Open Quantum Materials Database"}, "ground_state": {"method": "r²SCAN", "program": "dft", "energy_above_hull_meV_per_atom": 40, "magnetic_order": "none"}, "notes_on_the_results": {"notes": ["By Löwdin's projections in the DFT code, Ir's d orbitals hold 8.22 electrons, and dxy + dx²−y² − (dxz + dyz)/2 − dz² is −0.01, with z along the axis of Vzz. These counts move charge from anions to cations, so they compare only between sites with like neighbours, and to about 0.03 electron. A positive imbalance makes Vzz more positive, but uneven p orbitals, which aren't counted, often outweigh it.", "The gradient at Pt is what is left of large parts that cancel.", "The gradient at Ir is less sure than the known error says.", "At Sc1, Sc2, Pt, Al1 and Al2, a coarser mesh of k-points may change the gradient by up to a quarter, or by 0.04 × 10²¹ V/m² where it is small.", "Where the asymmetry is near 1, Vzz's sign and axis say little."]}, "run_times": {"this_property": ["r²SCAN single point with electric field gradients (8 atoms, 2,880 k-points): 4.9 min on 4 vCPUs (Intel Xeon).", "r²SCAN single point with electric field gradients on a coarser k-mesh as a check (8 atoms, 1,350 k-points): 81 s on 4 vCPUs (Intel Xeon).", "r²SCAN single point (8 atoms, 600 k-points): 26 s on 4 vCPUs (AMD EPYC).", "Together these used 27 vCPU-minutes."]}}